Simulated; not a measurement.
{"formula": "KSi2P3", "space_group": "C2/c", "property": "the band gap in the modified Becke–Johnson potential, a semilocal stand-in for a hybrid", "method": {"name": "the mBJ potential, starting from the crystal as relaxed in r²SCAN", "program": "VASP 6.6.1", "run_in": "mBJ", "in_general": "Tran and Blaha's potential (2009) is made for gaps. It is self-consistent on the ground state's structure and magnetic order, without spin–orbit coupling. In our tests against measured gaps, it erred by 0.2 eV without bias for 29 common s–p semiconductors, where r²SCAN was 0.55 too low. mBJ averaged 0.7 too low for wide-gap insulators, 0.4 for empty d shells and 1.3 for copper(I). Open d shells can be far off. VASP gives the potential and its levels, and our own scripts find the band edges.", "caveats": ["The authors of mBJ fitted its two parameters to the measured band gaps of 23 solids, and this crystal may have been among them."]}, "values": {"band_gap_in_mBJ_in_eV": 1.55, "excess_of_the_least_direct_gap_over_the_band_gap_in_mBJ_in_eV": 0.06}, "structure": {"cell": {"a": 10.17, "b": 10.169, "c": 21.15, "beta": 96.91}, "sites": [["K", "8f", 0.0791, 0.1877, 0.0678], ["K", "8f", 0.1703, 0.4371, 0.432], ["Si", "4e", 0, 0.0605, 0.25], ["Si", "4e", 0, 0.5643, 0.25], ["Si", "8f", 0.0311, 0.1876, 0.874], ["Si", "8f", 0.2191, 0.4376, 0.6265], ["Si", "8f", 0.2481, 0.1876, 0.75], ["P", "8f", 0.0786, 0.3129, 0.5637], ["P", "8f", 0.1019, 0.4306, 0.185], ["P", "8f", 0.1155, 0.0554, 0.6838], ["P", "8f", 0.1345, 0.1942, 0.3151], ["P", "8f", 0.1487, 0.3197, 0.8162], ["P", "8f", 0.1719, 0.0624, 0.9364]], "relaxed_in": "r²SCAN", "starting_structure": "a measured one from the Crystallography Open Database"}, "notes_on_the_results": {"notes": ["Band gap in mBJ, by VASP, on the structure that r²SCAN gave: 1.55 eV, indirect, from a point near k = (0.27, 0.27, 0) to Γ. At their nearest, the two edges' k-points lie 0.23 Å⁻¹ apart. The least direct gap is 1.61 eV, at a point near k = (0, 0.04, 0). Here k is in the reciprocal axes of the conventional cell.", "The potential's strength c, which follows from the cell's mean of |∇ρ|/ρ, is 1.21. Becke and Johnson's own potential has c = 1.", "Band gap in r²SCAN itself, by our DFT code in the ground state: 1.23 eV, indirect, from a point near k = (0.27, 0.27, 0) to Γ."]}, "run_times": {"this_calculation": ["VASP, mBJ ground state and band-edge search (48 atoms, 15 k-points): 1.9 h on 16 vCPUs (AMD EPYC)."]}}